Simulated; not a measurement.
{"formula": "KPuP2S7", "space_group": "P2_1/c", "property": "Bader charges", "method": {"name": "r²SCAN, with Bader's analysis of the density", "program": "our DFT code", "known_error": "In our tests on over 100 crystals, our DFT code's and VASP's mean charges of an element differed by 0.01 e in the median, and by about 0.3 e at most, in perchlorates, where our DFT code's match a calculation with all the electrons."}, "notes": ["Sites are numbered by element in the order of the structure's list, and are given only where an element's atoms differ by 0.05 e or more.", "A Bader charge is not an oxidation state: in a salt it's usually smaller, and in an alloy it also counts how the atoms share the space.", "Our own script averages the atoms' charges, and gives any maximum of the density on a bond between two like atoms of a non-metal or metalloid to those atoms.", "The values leave out spin–orbit coupling.", "The remaining notes are on the crystal's structure and ground state.", "A partly filled 5f shell has several states in r²SCAN, and a calculation can end in one that is up to 0.1 eV per atom above the lowest, with another gap and another ranking of the magnetic orders.", "r²SCAN puts the filled 5f levels of plutonium too high and the empty ones too low, so the real gap may be much wider than r²SCAN's.", "With spin–orbit coupling a gap in r²SCAN is usually too narrow, so it needn't be nearer the real one than the gap without.", "r²SCAN can choose the wrong magnetic order, or give one to a crystal that really has none."], "caution": "The crystal's structure or ground state is in some doubt; see the notes after the results.", "values": {"mean_charges_e": {"K": 0.86, "Pu": 1.88, "P": 1.64, "S": -0.86}, "charges_of_unlike_sites_e": {"S1": -0.93, "S2": -0.9, "S3": -0.92, "S4": -0.62, "S5": -0.88, "S6": -0.89, "S7": -0.89}, "mean_basin_volumes_Å3": {"K": 22.8, "Pu": 20.5, "P": 10.0, "S": 30.1}}, "structure": {"cell": {"a": 9.789, "b": 12.351, "c": 9.064, "beta": 90.4}, "sites": [["K", "4e", 0.1003, 0.1938, 0.1317], ["Pu", "4e", 0.3591, 0.6408, 0.6099], ["P", "4e", 0.2269, 0.6014, 0.9784], ["P", "4e", 0.3117, 0.0385, 0.804], ["S", "4e", 0.132, 0.7084, 0.1105], ["S", "4e", 0.1344, 0.5554, 0.7901], ["S", "4e", 0.1642, 0.5222, 0.4337], ["S", "4e", 0.2483, 0.0537, 0.5802], ["S", "4e", 0.3497, 0.1957, 0.8526], ["S", "4e", 0.4114, 0.6664, 0.929], ["S", "4e", 0.4796, 0.5571, 0.3227]], "relaxed_in": "r²SCAN", "starting_structure": "a measured one from the Crystallography Open Database"}, "ground_state": {"method": "r²SCAN", "program": "our DFT code", "energy_above_hull_meV_per_atom": 0, "magnetic_order": "ferromagnetic", "kind_of_order_is_decided_in_this_method": false}, "notes_on_the_results": {"notes": ["The remaining notes are on the crystal's structure and ground state.", "The ground state's moments on plutonium are the spins alone, without the orbital moments that spin–orbit coupling brings. The real moments on plutonium, and their order, may be quite different, or they may vanish.", "The magnetic order is undecided, since the lowest states are too close to rank with confidence.", "The ground state's band edges weren't searched for again with spin–orbit coupling, so its gap with that may be too wide."]}, "run_times": {"this_property": ["Our DFT code, r²SCAN single point with Bader charges (44 atoms, 32 k-points, spin-polarised): 2.2 min on 16 vCPUs (AMD EPYC)."]}}